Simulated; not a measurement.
{"series": "The step along [011] on Rh(100)", "what_changes": "the terraces' width", "about": "These values are gathered from the members' own records, and the series may have further members that aren't given here. A pair of members is compared in the methods that have both. The methods disagree on it if two put it in opposite orders, each by more than any stated margin, and it's otherwise too close to tell if one is within that margin. Signs are counted likewise. A percentage is null where the mean size is within the margin. Agreement between methods doesn't show that they're right.", "quantities": [{"quantity": "the step's energy, in meV/Å", "methods_and_checks": ["Single points in VASP on PBEsol's structures, each stretched to the method's own bulk lattice, at 0 K and with no reconstruction. The slabs are about 18 Å thick, with 0.3 eV of smearing. The method missed our check against 13 measured step energies: r²SCAN+rVV10 was within 20% on Cu, Ag, Pt and Pb, but far off on TiN(111) and Nb(110). Its dipoles were 28% and 76% under two measured ones."], "members": [{"member": "4.0 Å, on (3 -1 1)", "r²SCAN+rVV10": 90.1, "PBEsol": 93.9, "RPBE": 66.3, "LDA": 101.0}, {"member": "6.7 Å, on (5 -1 1)", "r²SCAN+rVV10": 81.1, "PBEsol": 85.0, "RPBE": 60.0, "LDA": 91.3}, {"member": "9.3 Å, on (7 -1 1)", "r²SCAN+rVV10": 80.3, "PBEsol": 84.0, "RPBE": 59.5, "LDA": 90.3}, {"member": "14.7 Å, on (11 -1 1)", "r²SCAN+rVV10": 83.1, "PBEsol": 86.5, "RPBE": 61.3, "LDA": 93.0}], "agreement": {"margin": 3.0, "all methods": {"on_each_member's_sign": {"agree": 4, "disagree": 0}, "on_each_pair's_order": {"agree": 3, "disagree": 0, "too_close_to_tell": 3}}, "PBEsol against r²SCAN+rVV10": {"on_each_member's_sign": {"agree": 4, "disagree": 0}, "on_each_pair's_order": {"agree": 3, "disagree": 0, "too_close_to_tell": 3}, "mean_difference": 3.7, "mean_absolute_difference_as_percent_of_the_mean_size": 4.4, "mean_absolute_difference_in_changes_between_members_as_percent_of_their_mean_size": 5.1}, "RPBE against r²SCAN+rVV10": {"on_each_member's_sign": {"agree": 4, "disagree": 0}, "on_each_pair's_order": {"agree": 3, "disagree": 0, "too_close_to_tell": 3}, "mean_difference": -21.9, "mean_absolute_difference_as_percent_of_the_mean_size": 26.2, "mean_absolute_difference_in_changes_between_members_as_percent_of_their_mean_size": 30.9}, "LDA against r²SCAN+rVV10": {"on_each_member's_sign": {"agree": 4, "disagree": 0}, "on_each_pair's_order": {"agree": 3, "disagree": 0, "too_close_to_tell": 3}, "mean_difference": 10.3, "mean_absolute_difference_as_percent_of_the_mean_size": 12.3, "mean_absolute_difference_in_changes_between_members_as_percent_of_their_mean_size": 10.2}}}, {"quantity": "the step's dipole, in debye for each period", "methods_and_checks": ["Single points in VASP on PBEsol's structures, each stretched to the method's own bulk lattice, at 0 K and with no reconstruction. The slabs are about 18 Å thick, with 0.3 eV of smearing. The method missed our check against 13 measured step energies: r²SCAN+rVV10 was within 20% on Cu, Ag, Pt and Pb, but far off on TiN(111) and Nb(110). Its dipoles were 28% and 76% under two measured ones."], "members": [{"member": "4.0 Å, on (3 -1 1)", "r²SCAN+rVV10": 0.105, "PBEsol": 0.097, "RPBE": 0.089, "LDA": 0.094}, {"member": "6.7 Å, on (5 -1 1)", "r²SCAN+rVV10": 0.106, "PBEsol": 0.097, "RPBE": 0.089, "LDA": 0.094}, {"member": "9.3 Å, on (7 -1 1)", "r²SCAN+rVV10": 0.112, "PBEsol": 0.102, "RPBE": 0.093, "LDA": 0.1}, {"member": "14.7 Å, on (11 -1 1)", "r²SCAN+rVV10": 0.119, "PBEsol": 0.108, "RPBE": 0.098, "LDA": 0.105}], "agreement": {"margin": 0.02, "all methods": {"on_each_member's_sign": {"agree": 4, "disagree": 0}, "on_each_pair's_order": {"agree": 0, "disagree": 0, "too_close_to_tell": 6}}, "PBEsol against r²SCAN+rVV10": {"on_each_member's_sign": {"agree": 4, "disagree": 0}, "on_each_pair's_order": {"agree": 0, "disagree": 0, "too_close_to_tell": 6}, "mean_difference": -0.0095, "mean_absolute_difference_as_percent_of_the_mean_size": 8.6, "mean_absolute_difference_in_changes_between_members_as_percent_of_their_mean_size": null}, "RPBE against r²SCAN+rVV10": {"on_each_member's_sign": {"agree": 4, "disagree": 0}, "on_each_pair's_order": {"agree": 0, "disagree": 0, "too_close_to_tell": 6}, "mean_difference": -0.0182, "mean_absolute_difference_as_percent_of_the_mean_size": 16.5, "mean_absolute_difference_in_changes_between_members_as_percent_of_their_mean_size": null}, "LDA against r²SCAN+rVV10": {"on_each_member's_sign": {"agree": 4, "disagree": 0}, "on_each_pair's_order": {"agree": 0, "disagree": 0, "too_close_to_tell": 6}, "mean_difference": -0.0122, "mean_absolute_difference_as_percent_of_the_mean_size": 11.1, "mean_absolute_difference_in_changes_between_members_as_percent_of_their_mean_size": null}}}]}